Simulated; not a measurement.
{"material": "amorphous B₅₅Si₃₉O₆ at 2.184 g/cm³", "family": "covalent amorphous films", "design": {"base": "B", "second": "O", "second_percent": 6, "third": "Si", "third_percent": 39, "fourth": null, "fourth_percent": 0, "packing": 91}, "nominal_atomic_percent": {"B": 55.0, "O": 6.0, "Si": 39.0}, "method": "One cell of this glass, which learned potentials quenched from the melt and DFT then relaxed. One cell's values scatter about the glass's. Springs hindered gas molecules from forming while it was hot, and where there is Si they also hinder any O from bonding to C or H. The density is an input. So fast a quench leaves far more dangling bonds than a real film has, and the composition may really crystallise or unmix. VASP then calculated the cells in r²SCAN+rVV10 at one k-point, without spin. A cell counts as relaxed if no force is over 0.15 eV/Å. A learned potential proposes how the ions follow a strain or a field, and directions in which it slides are pinned. That can leave one cell's modulus a fifth too high. The moduli are Voigt's averages, an upper bound. Neighbours are counted within 0.4 Å of the sum of their covalent radii but not across four-membered rings, and their means are over the atoms other than hydrogen. The mean bond length averages each kind of bond's median, and leaves out bonds to hydrogen. The formation energy is from the elements' crystals and molecules, whose runs had their own cutoff and k-meshes, with no correction. The electrons' responses are plain r²SCAN's. The spectrum is of independent electrons on a finer mesh, with the empty bands raised by HSE06's shift. The index is at 633 nm, from ε∞ in a finite field, with that spectrum's dispersion. A defect's absorption can pull a cell's index below √ε∞.", "check_against_measurements": {"summary": "Against measurements on deposited films, at their measured densities, this method's mean error, and its root-mean-square error in a change, were: Young's modulus 15% high and 31% (9 cases, and 4 with no value); index 31% high and 76% (10 cases, and 7 with no value); dielectric constant κ 4% low and 23% (13 cases, and 1 with no value). Over amorphous materials of all sorts, they were 1% high and 2% for 50 bond lengths, and 1% high and 13% for 53 coordination numbers. The index did no better than predicting no change. No formation energy or thermal conductivity was compared.", "properties": {"Young's modulus": {"bar": "missed, with an error in a change of 31%, against a bar of 22% and 143% for predicting no change", "least_change_taken_as_resolved": "37%"}, "dielectric constant κ": {"bar": "missed, with an error in a change of 23%, against a bar of 15% and 40% for predicting no change", "least_change_taken_as_resolved": "27%"}, "mean bond length": {"bar": "missed, with an error in a change of 2.7% among films, against a bar of 2% and 22% for predicting no change", "least_change_taken_as_resolved": "4%"}, "mean coordination number": {"bar": "missed, with an error in a change of 13% (15% among films), against a bar of 10% and 69% for predicting no change", "least_change_taken_as_resolved": "17%"}}, "failed": {"refractive index": "an error in a change of 76%, against a bar of 3.5% and 18% for predicting no change"}}, "atoms_in_the_cell": {"B": 56, "O": 6, "Si": 40}, "density_g_per_cm3": 2.184, "youngs_modulus_gpa": 159.191, "mean_coordination": 4.745, "mean_bond_length_angstrom": 1.982, "formation_energy_ev_per_atom": 0.088, "pressure_gpa": -5.366, "bulk_modulus_gpa": 87.117, "shear_modulus_gpa": 66.582, "hse06_gap_between_levels_at_gamma_ev": 0.392, "failures": ["It gave no response to a field. Its ε∞ was very uneven or far too large, as a level in the gap can make it, and is left out."], "structure_from_the_learned_potential": {"cubic_cell_side_angstrom": 11.153, "positions_angstrom": {"B": [[9.496, 7.285, 7.168], [10.61, 6.001, 2.025], [7.09, 3.678, 8.437], [1.082, 5.667, 6.911], [0.187, 4.705, 10.62], [11.105, 5.159, 8.92], [9.182, 3.254, 11.016], [8.324, 10.583, 6.158], [6.37, 5.371, 8.808], [9.63, 1.857, 9.663], [8.264, 0.53, 0.851], [5.63, 4.242, 7.676], [5.683, 5.317, 10.485], [0.269, 4.759, 5.769], [8.101, 1.912, 10.693], [10.469, 8.591, 6.472], [10.158, 6.685, 8.67], [6.32, 8.701, 0.246], [3.646, 2.674, 9.518], [0.239, 1.366, 10.34], [10.785, 6.352, 0.323], [6.029, 3.726, 0.001], [8.59, 0.378, 10.138], [2.24, 10.45, 8.728], [0.57, 7.833, 10.817], [3.232, 4.422, 9.313], [10.329, 0.079, 9.865], [11.069, 11.029, 0.332], [9.827, 5.585, 10.138], [9.636, 9.652, 5.312], [4.74, 5.013, 9.026], [8.8, 8.806, 6.704], [7.224, 4.461, 10.035], [0.784, 6.608, 8.301], [4.316, 3.91, 10.669], [5.122, 2.323, 10.46], [6.763, 11.056, 5.606], [6.876, 8.654, 9.842], [0.148, 10.017, 6.291], [6.44, 10.085, 4.157], [0.859, 5.409, 1.083], [9.887, 10.974, 1.694], [9.405, 10.445, 0.093], [5.954, 1.329, 5.635], [9.559, 1.423, 2.13], [0.716, 3.542, 0.977], [0.07, 8.056, 9.133], [6.79, 2.686, 9.977], [10.15, 3.005, 1.324], [8.433, 2.443, 1.256], [10.042, 7.39, 10.291], [10.962, 4.333, 2.286], [2.928, 8.794, 9.046], [1.714, 7.597, 9.421], [7.752, 7.373, 6.69], [10.837, 2.932, 10.845]], "O": [[8.673, 4.619, 10.494], [1.961, 2.948, 1.129], [6.502, 10.669, 2.951], [8.447, 10.007, 7.548], [6.203, 8.759, 4.266], [7.357, 6.759, 5.508]], "Si": [[5.42, 2.279, 8.357], [1.857, 5.674, 9.926], [1.263, 9.54, 0.716], [2.013, 1.794, 4.995], [2.508, 7.138, 3.651], [6.571, 10.542, 1.269], [9.686, 1.946, 4.114], [9.947, 9.392, 3.236], [10.762, 6.66, 5.698], [8.633, 8.568, 11.106], [2.993, 6.081, 1.615], [4.495, 4.412, 6.015], [5.604, 0.085, 7.422], [5.382, 6.818, 0.718], [0.213, 10.001, 8.481], [8.792, 2.707, 7.874], [3.467, 10.15, 7.138], [0.284, 3.555, 4.159], [4.039, 6.71, 5.489], [8.932, 7.272, 2.003], [3.394, 3.776, 1.351], [6.78, 3.541, 1.873], [4.756, 0.702, 0.515], [0.113, 7.199, 3.496], [2.556, 4.26, 7.326], [4.401, 2.343, 4.801], [7.397, 10.353, 8.928], [6.806, 5.997, 2.448], [4.827, 2.332, 2.473], [6.505, 7.371, 8.3], [1.518, 9.264, 3.136], [1.809, 10.54, 5.238], [2.032, 1.293, 9.314], [10.823, 3.793, 7.436], [7.988, 1.745, 5.815], [4.285, 7.958, 7.586], [6.154, 7.13, 4.467], [10.22, 0.429, 5.772], [1.393, 2.221, 7.226], [3.166, 10.192, 10.62]]}}, "structure_relaxed_by_dft": {"cubic_cell_side_angstrom": 11.153, "positions_angstrom": {"B": [[9.541, 7.322, 7.176], [10.628, 6.002, 2.016], [7.063, 3.711, 8.44], [1.039, 5.651, 6.878], [0.155, 4.705, 10.621], [11.083, 5.14, 8.931], [9.152, 3.267, 11.003], [8.37, 10.624, 6.166], [6.329, 5.38, 8.84], [9.597, 1.924, 9.66], [8.268, 0.538, 0.835], [5.585, 4.265, 7.708], [5.66, 5.348, 10.508], [0.223, 4.752, 5.736], [8.103, 1.93, 10.687], [10.511, 8.567, 6.386], [10.178, 6.689, 8.671], [6.31, 8.739, 0.273], [3.645, 2.676, 9.563], [0.214, 1.461, 10.144], [10.784, 6.324, 0.31], [6.041, 3.762, 0.035], [8.591, 0.413, 10.128], [2.231, 10.424, 8.707], [0.615, 7.82, 10.779], [3.201, 4.44, 9.324], [10.381, 0.06, 9.907], [11.015, 10.815, 0.335], [9.815, 5.603, 10.114], [9.63, 9.664, 5.294], [4.712, 5.023, 9.092], [8.889, 8.814, 6.741], [7.198, 4.47, 10.058], [0.824, 6.593, 8.293], [4.302, 3.91, 10.73], [5.127, 2.32, 10.483], [6.806, 11.083, 5.658], [6.901, 8.654, 9.851], [0.2, 9.982, 6.259], [6.448, 10.123, 4.167], [0.862, 5.362, 1.109], [9.888, 10.936, 1.699], [9.367, 10.443, 0.036], [5.852, 1.245, 5.607], [9.503, 1.35, 2.144], [0.738, 3.529, 0.915], [0.073, 8.056, 9.119], [6.787, 2.717, 10.001], [10.164, 3.034, 1.261], [8.485, 2.485, 1.285], [10.075, 7.401, 10.292], [11.016, 4.307, 2.26], [3.007, 8.781, 9.052], [1.741, 7.62, 9.402], [7.718, 7.362, 6.741], [10.82, 2.969, 10.769]], "O": [[8.645, 4.652, 10.499], [1.962, 2.911, 1.092], [6.576, 10.727, 2.978], [8.455, 9.978, 7.54], [6.124, 8.811, 4.258], [7.35, 6.883, 5.518]], "Si": [[5.439, 2.302, 8.413], [1.829, 5.716, 9.988], [1.336, 9.485, 0.718], [1.996, 1.808, 4.999], [2.508, 7.09, 3.679], [6.599, 10.567, 1.289], [9.699, 1.897, 4.105], [9.891, 9.344, 3.223], [10.652, 6.591, 5.634], [8.627, 8.556, 11.043], [2.982, 6.025, 1.641], [4.438, 4.402, 6.053], [5.598, 0.108, 7.461], [5.371, 6.872, 0.723], [0.234, 9.986, 8.494], [8.759, 2.78, 7.863], [3.481, 10.167, 7.109], [0.288, 3.542, 4.13], [4.039, 6.699, 5.5], [8.892, 7.325, 1.977], [3.384, 3.759, 1.388], [6.794, 3.569, 1.922], [4.773, 0.681, 0.529], [0.153, 7.17, 3.501], [2.503, 4.217, 7.366], [4.355, 2.344, 4.806], [7.393, 10.354, 8.942], [6.809, 6.023, 2.457], [4.831, 2.332, 2.496], [6.511, 7.36, 8.351], [1.573, 9.226, 3.123], [1.849, 10.549, 5.182], [2.08, 1.281, 9.286], [10.781, 3.811, 7.411], [8.043, 1.663, 5.826], [4.317, 7.979, 7.549], [6.123, 7.176, 4.454], [10.305, 0.448, 5.816], [1.278, 2.185, 7.236], [3.229, 10.128, 10.619]]}}, "run_times": ["melt and quenches on learned NEPs in LAMMPS, and an anneal on PET-MAD-S 1.6, 6 runs (98 to 102 atoms): 3,614 to 5,274 s each on 4 vCPUs (AMD EPYC).", "r²SCAN+rVV10 relaxation in VASP, 6 runs (98 to 102 atoms): 646 to 1,896 s each on 16 vCPUs (AMD EPYC, Intel Xeon).", "r²SCAN response to a field in VASP, with no result, 2 runs: 76 to 3,695 s each on 16 vCPUs (AMD EPYC, Intel Xeon).", "r²SCAN+rVV10 elastic constants in VASP, 6 runs (98 to 102 atoms): 791 to 1,743 s each on 16 vCPUs (AMD EPYC, Intel Xeon).", "HSE06 levels in VASP, 4 runs (98 to 102 atoms): 86 to 116 s each on 16 vCPUs (AMD EPYC, Intel Xeon).", "r²SCAN optical spectrum in VASP, 4 runs (98 to 102 atoms): 299 to 614 s each on 16 vCPUs (AMD EPYC, Intel Xeon).", "r²SCAN response to a field in VASP, 2 runs (98 to 102 atoms): 2,264 to 2,557 s each on 16 vCPUs (AMD EPYC).", "r²SCAN+rVV10 force constants in VASP, 2 runs (98 to 102 atoms): 806 to 948 s each on 16 vCPUs (AMD EPYC, Intel Xeon)."]}